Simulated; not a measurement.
{"formula": "LiBiB2O5", "space_group": "C2/c", "property": "effective masses", "method": {"name": "r²SCAN without spin–orbit coupling or phonons, as the bare bands' conductivity masses, averaged over each edge's carriers at 300 K", "program": "The DFT code and BoltzTraP2 26.3.1"}, "notes": ["A carrier's mass is the harmonic mean over directions.", "The distance to the next band is the least at one k-point, among the states within 0.1 eV of the edge.", "Spin–orbit coupling on its heavy atoms can change the masses markedly.", "Coordinates of k are in the reciprocal axes of the conventional cell.", "The remaining notes are on the crystal's structure and ground state.", "With spin–orbit coupling a gap in r²SCAN is usually too narrow, so it needn't be nearer the real one than the gap without."], "caution": "Some of these results are doubtful; see the notes after them.", "values": {"electron_mass_mₑ": 0.88, "electron_masses_by_direction_mₑ": {"at 10° from [101]": 0.5, "along [10−1]": 0.86, "along b": 4.2}, "electron_density_of_states_mass_mₑ": 1.8, "effective_density_of_conduction_states_at_300_K_per_cm3": 6.1e+19, "conduction_bottom_at": "zone-boundary point k = (0.5, 0.5, −0.5)", "distance_to_the_next_conduction_band_eV": 1.12, "hole_mass_mₑ": 3.4, "hole_masses_by_direction_mₑ": {"at 6° from [101]": 2.0, "along b": 4.8, "at 4° from [10−1]": 5.6}, "hole_density_of_states_mass_mₑ": 5.4, "effective_density_of_valence_states_at_300_K_per_cm3": 3.1e+20, "valence_top_at": "near k = (0.23, 1, −0.15)", "distance_to_the_next_valence_band_eV": 0.17}, "structure": {"cell": {"a": 7.492, "b": 9.655, "c": 6.361, "beta": 111.02}, "sites": [["Li", "4e", 0, 0.0887, 0.25], ["Bi", "4e", 0, 0.7568, 0.25], ["B", "8f", 0.1581, 0.3741, 0.2384], ["O", "4e", 0, 0.4466, 0.25], ["O", "8f", 0.1369, 0.2427, 0.1512], ["O", "8f", 0.1648, 0.0672, 0.691]], "relaxed_in": "r²SCAN", "starting_structure": "a calculated one from the Alexandria database"}, "ground_state": {"method": "r²SCAN", "program": "dft", "energy_above_hull_meV_per_atom": 53, "magnetic_order": "none"}, "notes_on_the_results": {"notes": ["The remaining notes are on the crystal's structure and ground state.", "Another structure of this formula, one from the Materials Project in space group P2_1/c, lies 9 meV per atom below the crystal.", "Without spin–orbit coupling, a wide gap in r²SCAN of an oxide of Bi is typically within about 10% of the measured edge of absorption."], "on_the_method": {"known_error": "We have no test on bands as narrow as its holes', whose masses depend strongly on the functional, and whose real carriers often hop as small polarons."}}, "run_times": {"this_property": ["r²SCAN single point with band energies, 5 runs (18 atoms, 45 k-points): from 4 s (bands at 88 k-points) to 27 s (bands at 320 k-points) on 16 vCPUs, summing to 72 s.", "r²SCAN single point with band energies (18 atoms, 45 k-points, bands at 1 k-point): 10 s on 4 vCPUs (Intel Xeon).", "BoltzTraP2, band interpolation and Boltzmann transport (18 atoms, 3 bands, 599 irreducible k-points): 6 s on 4 vCPUs (AMD EPYC).", "Together these used 20 vCPU-minutes."]}}